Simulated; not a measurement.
{"formula": "Ga2O3", "crystal": "β-Ga2O3", "space_group": "C2/m", "property": "how much a point defect lowers the lattice thermal conductivity", "of": {"defect": "V on Ga's site", "site": "4i (0.3412, 0, 0.1853)", "charge": 0, "unpaired_electrons": 2, "guest's_distance_from_that_site_in_r²SCAN_Å": 0.02, "masses_amu": {"V": 50.9, "Ga": 69.7}, "1e20_per_cm3_as_percent_of_the_atoms": 0.11}, "series": ["Defects on Ga's site in β-Ga2O3, at a charge of 0, as scatterers of heat", "V on Ga's site in β-Ga2O3, at each charge, as a scatterer of heat", "V on Ga's site in different crystals, at a charge of 0, as a scatterer of heat"], "method": {"programs": "VASP 6.6.1 for the forces, phono3py 4.13 for three-phonon scattering and the Boltzmann equation, FourPhonon 1.3 for four-phonon scattering, and our own scripts for the sum over the three lowest branches, isotope scattering (by Tamura's formula), relaxations, force constants and T-matrix", "steps": ["The defect's spin and starting structure were taken from a separate search of ours in VASP, among several structures. By that search's energies in r²SCAN, set against HSE06's band edges, this is its stable charge for Fermi levels from 2.71 to 4.2 eV above the valence-band top, in a gap of 4.2 eV.", "It was relaxed in r²SCAN in supercells of 90 and 160 sites, and from r²SCAN's structure in HSE06 and in PBEsol in 90, each at that method's own lattice constants, with its spin held. Its distances and stretching constants are given for the large supercell in r²SCAN, and for the small one in the other two.", "In each of those, force constants were calculated for the guest and its first neighbours, and for any far-moved or spin-bearing atoms and their neighbours, by moves of ±0.02 Å, with symmetry used for equivalent atoms. In r²SCAN's small supercell that was done for the nearest 16 atoms, out to about the second neighbours, and every method takes the outer ones' part from there. HSE06 and PBEsol take the change from the small supercell to the large one from r²SCAN. Further out, to about 9 Å, the change in the force constants comes from the defect's strain and the pure crystal's third-order constants.", "Each phonon's rate of scattering is the T-matrix's, which holds to all orders for one defect in an endless crystal (after Mingo and others, 2010). It's averaged over the defect's orientations, multiplied by the concentration, and added to the phonon's other rates. A rate that is given for a frequency is a weighted mean over the phonons within about 12% of it, each scaled to it as the fourth power (or within about 20% and as the square, for the pure crystal's). So near a sharp resonance it can be far from the rate at that very frequency. Mass and bonds interfere, so their separate parts don't add up to the whole. A resonance here is a frequency at which one scattering channel's phase shift rises through an odd multiple of π/2, where that channel scatters as strongly as it can. It may be sharp or very broad, and is counted only if the shift goes on by at least 0.1π before it falls back. The shifts are found with the crystal's spectrum smoothed over about 0.2% of its highest frequency, so a resonance that needs a sharper feature of that spectrum, such as a flat band's edge, isn't counted. In 200 tests on coarser grids of frequencies and wavevectors, 96% gave the same result within 3%. In the others the lowest resonance moved by up to 60%, or was found on only one grid.", "The pure crystal was relaxed in each method, at 0 K and with no thermal expansion. HSE06's was relaxed in r²SCAN with the hybrid's change in the forces and stress added, as found in a supercell of 90 atoms.", "Its harmonic force constants come from moving each atom by ±0.02 Å, in r²SCAN in a supercell of 160 atoms. HSE06's and PBEsol's are those, plus the method's own difference from r²SCAN in 90 atoms. Each supercell has one k-point, away from Γ, and a cutoff of 420 eV. The dipoles' long-range part has VASP's Born charges in PBEsol, and the electronic permittivity in r²SCAN from our DFT code. It's multiplied by 1.05 in HSE06 and 0.91 in PBEsol, as fitted to their distant force constants.", "Its third- and fourth-order constants were fitted to the forces in small, randomly shaken supercells, in r²SCAN and in PBEsol. HSE06 has no fit of its own. It takes r²SCAN's, with the third order multiplied by 0.99, the ratio of the two methods' cubic forces in one shaken supercell.", "The conductivity is the lattice's alone, with three-phonon, four-phonon and natural isotope scattering, and is a mean over directions unless one is named. Relaxation times were summed over a mesh of 2,990 wavevectors, except in the three lowest branches, which our own script summed over 6,000 distinct ones that crowd towards Γ. There the three- and four-phonon rates are interpolated, with the three-phonon ones near Γ calculated on meshes two and four times as fine. For longer waves than were calculated, both are taken to fall as the square of the frequency. What the full solution of the Boltzmann equation adds to the relaxation times' result was taken from a mesh of 126 wavevectors, and the tunnelling between branches was added."], "known_error": "This method missed our pass mark against measurements at 300 K. For 11 impurities that give few free carriers, r²SCAN's added thermal resistivity is typically off by a factor of 1.6, either way, where the mark was 1.5. The worst three are off by 2.5 to 3, and the conductivity itself typically by 22%. Of 21 pairs of their samples that differ clearly, 15 are in the right order. A twelfth impurity gave no result. No oxide is in that check. The change in the force constants is cut off beyond the nearest atoms, in every method alike. Against r²SCAN's own forces for a frozen sound wave, on ten dopants, that put the bonds' part of the scattering off by about 10% in the middle of the acoustic band, and by a typical factor of 1.5 (2.7 at worst) at the lowest frequencies tested, either way. Against published calculations of 12 defects, r²SCAN's added resistivity is within 40% for nine. For three shallow dopants it's about two to four times smaller than theirs, which we haven't explained."}, "results": {"r²SCAN": {"mean_conductivity_at_300_K_W_per_m_K": {"pure": 19.0, "1e17 per cm³": 19.0, "1e18 per cm³": 19.0, "1e19 per cm³": 19.0, "1e20 per cm³": 18.6, "1e21 per cm³": 16.3}, "defects_per_cm3_that_lower_it_by": {"a tenth": 6.2e+20, "half": "over 1e21"}, "with_1e20_defects_per_cm3": {"fall_at_300_K_percent": 2.0, "added_thermal_resistivity_at_300_K_m_K_per_kW": 1.1, "conductivity_at_300_K_with_part_of_the_scattering_W_per_m_K": {"the change of mass alone": 18.9, "the change of the bonds alone": 18.8}, "other_conductivities_W_per_m_K": {"along a, at 300 K": {"pure": 14.1, "with_defects": 13.9}, "along b, at 300 K": {"pure": 24.5, "with_defects": 23.8}, "across a and b, at 300 K": {"pure": 18.6, "with_defects": 18.2}, "at 200 K": {"pure": 32.5, "with_defects": 31.3}, "at 400 K": {"pure": 13.6, "with_defects": 13.4}, "at 600 K": {"pure": 8.71, "with_defects": 8.64}, "with boundaries that limit free paths to 20 nm, at 300 K": {"pure": 6.17, "with_defects": 6.03}, "with boundaries that limit free paths to 100 nm, at 300 K": {"pure": 10.2, "with_defects": 9.93}, "with boundaries that limit free paths to 1000 nm, at 300 K": {"pure": 15.0, "with_defects": 14.6}}, "below_which_half_of_the_heat_is_carried_by_relaxation_times_at_300_K": {"frequency_THz": {"pure": 2.3}, "free_path_nm": {"pure": 79}}, "mean_scattering_rates_of_phonons_at_300_K_per_ns": {"1 THz": {"by_the_defects": 0.02, "by_their_mass_alone": 0.0057, "by_their_bonds_alone": 0.016, "in_the_pure_crystal": 16}, "1.5 THz": {"by_the_defects": 0.1, "by_their_mass_alone": 0.03, "by_their_bonds_alone": 0.087, "in_the_pure_crystal": 36}, "2 THz": {"by_the_defects": 0.45, "by_their_mass_alone": 0.11, "by_their_bonds_alone": 0.37, "in_the_pure_crystal": 63}, "3 THz": {"by_the_defects": 1.9, "by_their_mass_alone": 0.52, "by_their_bonds_alone": 1.7, "in_the_pure_crystal": 130}, "4 THz": {"by_the_defects": 9.3, "by_their_mass_alone": 3.9, "by_their_bonds_alone": 6.8, "in_the_pure_crystal": 210}, "6 THz": {"by_the_defects": 23, "by_their_mass_alone": 8.8, "by_their_bonds_alone": 10, "in_the_pure_crystal": 320}}}, "lowest_resonance": {"frequency_THz": 5.2}, "the_guest's_neighbours": [{"to": "1 O", "distance_Å": 1.95, "stretching_constant_eV_per_Å2": 7.4}, {"to": "2 O", "distance_Å": 1.99, "stretching_constant_eV_per_Å2": 4.9}, {"to": "1 O", "distance_Å": 2.04, "stretching_constant_eV_per_Å2": 4.5}, {"to": "2 O", "distance_Å": 2.1, "stretching_constant_eV_per_Å2": 3.9}], "Ga's_neighbours_in_the_pure_crystal": [{"to": "3 O", "distance_Å": 1.95, "stretching_constant_eV_per_Å2": 6.1}, {"to": "1 O", "distance_Å": 2.01, "stretching_constant_eV_per_Å2": 3.3}, {"to": "2 O", "distance_Å": 2.08, "stretching_constant_eV_per_Å2": 1.2}], "principal_stiffnesses_against_moving_that_atom_alone_eV_per_Å2": {"V": [17.6, 21.8, 22.8], "Ga in the pure crystal": [13.7, 18.4, 19.8]}}, "HSE06": {"no_result": "One of its runs in HSE06 didn't finish within our time limit."}, "PBEsol": {"mean_conductivity_at_300_K_W_per_m_K": {"pure": 17.2, "1e17 per cm³": 17.2, "1e18 per cm³": 17.2, "1e19 per cm³": 17.2, "1e20 per cm³": 16.8, "1e21 per cm³": 14.5}, "defects_per_cm3_that_lower_it_by": {"a tenth": 5.5e+20, "half": "over 1e21"}, "with_1e20_defects_per_cm3": {"fall_at_300_K_percent": 2.3, "added_thermal_resistivity_at_300_K_m_K_per_kW": 1.4, "conductivity_at_300_K_with_part_of_the_scattering_W_per_m_K": {"the change of mass alone": 17.1, "the change of the bonds alone": 16.9}, "other_conductivities_W_per_m_K": {"along a, at 300 K": {"pure": 12.5, "with_defects": 12.3}, "along b, at 300 K": {"pure": 22.4, "with_defects": 21.8}, "across a and b, at 300 K": {"pure": 16.8, "with_defects": 16.4}, "at 200 K": {"pure": 29.1, "with_defects": 27.9}, "at 400 K": {"pure": 12.3, "with_defects": 12.1}, "at 600 K": {"pure": 7.93, "with_defects": 7.85}, "with boundaries that limit free paths to 20 nm, at 300 K": {"pure": 5.83, "with_defects": 5.67}, "with boundaries that limit free paths to 100 nm, at 300 K": {"pure": 9.48, "with_defects": 9.2}, "with boundaries that limit free paths to 1000 nm, at 300 K": {"pure": 13.8, "with_defects": 13.4}}, "below_which_half_of_the_heat_is_carried_by_relaxation_times_at_300_K": {"frequency_THz": {"pure": 2.2}, "free_path_nm": {"pure": 72}}, "mean_scattering_rates_of_phonons_at_300_K_per_ns": {"1 THz": {"by_the_defects": 0.026, "by_their_mass_alone": 0.0066, "by_their_bonds_alone": 0.021, "in_the_pure_crystal": 18}, "1.5 THz": {"by_the_defects": 0.14, "by_their_mass_alone": 0.035, "by_their_bonds_alone": 0.11, "in_the_pure_crystal": 40}, "2 THz": {"by_the_defects": 0.74, "by_their_mass_alone": 0.13, "by_their_bonds_alone": 0.59, "in_the_pure_crystal": 70}, "3 THz": {"by_the_defects": 2.6, "by_their_mass_alone": 0.56, "by_their_bonds_alone": 2.3, "in_the_pure_crystal": 140}, "4 THz": {"by_the_defects": 13, "by_their_mass_alone": 4.5, "by_their_bonds_alone": 9.6, "in_the_pure_crystal": 230}, "6 THz": {"by_the_defects": 28, "by_their_mass_alone": 7.0, "by_their_bonds_alone": 15, "in_the_pure_crystal": 350}}}, "lowest_resonance": {"frequency_THz": 5.0}, "the_guest's_neighbours": [{"to": "1 O", "distance_Å": 1.93, "stretching_constant_eV_per_Å2": 7.4}, {"to": "2 O", "distance_Å": 1.98, "stretching_constant_eV_per_Å2": 4.8}, {"to": "1 O", "distance_Å": 2.04, "stretching_constant_eV_per_Å2": 4.1}, {"to": "2 O", "distance_Å": 2.08, "stretching_constant_eV_per_Å2": 3.8}], "Ga's_neighbours_in_the_pure_crystal": [{"to": "3 O", "distance_Å": 1.95, "stretching_constant_eV_per_Å2": 5.7}, {"to": "1 O", "distance_Å": 2.02, "stretching_constant_eV_per_Å2": 3.2}, {"to": "2 O", "distance_Å": 2.08, "stretching_constant_eV_per_Å2": 1.2}], "principal_stiffnesses_against_moving_that_atom_alone_eV_per_Å2": {"V": [17.3, 20.7, 22.0], "Ga in the pure crystal": [12.6, 16.7, 18.4]}}}, "agreement": "At 300 K, 1e20 of these defects per cm³ lower the mean conductivity by 2% in r²SCAN and 2.3% in PBEsol. So the methods roughly agree on the added resistivity, whose largest value is 1.25 times the smallest. Beside that of the Ga that it replaces, the guest's mean stiffness is 20% higher in r²SCAN and 26% higher in PBEsol. In r²SCAN and PBEsol the change of the bonds alone scatters more than that of mass. The lowest resonance is at 5.2 THz in r²SCAN and 5.0 THz in PBEsol.", "structure": {"host": {"cell_in_Å": {"r²SCAN": {"a": 12.276, "b": 3.047, "c": 5.822, "β": 103.8}, "HSE06": {"a": 12.285, "b": 3.042, "c": 5.807, "β": 103.736}, "PBEsol": {"a": 12.273, "b": 3.049, "c": 5.811, "β": 103.733}}, "sites_in_r²SCAN": [["Ga", "4i", 0.0907, 0.0, 0.295], ["Ga", "4i", 0.3412, 0.0, 0.1853], ["O", "4i", 0.1647, 0.0, 0.6094], ["O", "4i", 0.1733, 0.0, 0.0629], ["O", "4i", 0.4963, 0.0, 0.7561]], "starting_structure": "a measured one from the Crystallography Open Database"}, "the_guest's_place_in_r²SCAN_as_fractions_of_the_cell": [0.342, 0.0, 0.183], "nearby_atoms_in_r²SCAN_in_Å_from_the_guest_with_x_along_a_and_y_in_the_plane_of_a_and_b": [["V", 0.0, 0.0, 0.0], ["O", 1.92, 0.0, 0.35], ["O", -0.38, -1.55, 1.19], ["O", -0.38, 1.55, 1.19], ["O", -1.92, 0.0, -0.7], ["O", 0.15, -1.56, -1.39], ["O", 0.15, 1.56, -1.39], ["Ga", -0.02, 3.05, 0.01], ["Ga", -0.02, -3.05, 0.02], ["Ga", -1.75, -1.53, -2.09], ["Ga", -1.75, 1.53, -2.08], ["Ga", -3.25, 0.0, 0.63], ["Ga", 0.1, -1.53, 2.96], ["Ga", 0.1, 1.53, 2.96], ["Ga", 2.91, -1.53, 0.64], ["Ga", 2.91, 1.53, 0.64]]}, "notes": {"on all the methods": ["These values are for this defect alone, spread at random, with no clusters or precipitates. The higher concentrations may be far more than the crystal can dissolve.", "Scattering by the defect's spin, or by its hopping between equivalent distortions, is left out.", "Spin–orbit coupling is left out.", "In r²SCAN, the added resistivity at 1e20 per cm³ changes by 3% without the finest mesh of wavevectors, by relaxation times, and by 4.3% if the second neighbours' own force constants come from the strain alone.", "One of the pure crystal's shear moduli can be found from its long waves in two ways, which elasticity requires to agree. As speeds of sound, they differ by 8% in r²SCAN, probably from errors in the supercell's most distant force constants. ", "The pure crystal's own force constants and scattering rates were calculated once beforehand, in 1,291 core-hours, which the runs below leave out."], "on PBEsol": ["Its highest filled level lies only 0.25 eV below the lowest empty one of that spin. The force constants are sensitive to that gap, and phonons may also scatter by exciting the electrons, which is left out."]}, "run_times": ["r²SCAN relaxation in VASP, 2 runs (90 to 160 atoms): 1,173 to 2,466 s each on 32 vCPUs (Intel Xeon).", "r²SCAN force constants in VASP, 10 runs (90 to 160 atoms): 2,390 to 6,760 s each on 32 vCPUs (AMD EPYC, Intel Xeon).", "the change in the force constants, and the supercell's stability, 3 runs: 1 to 4 s each on 4 vCPUs (AMD EPYC, Intel Xeon).", "the T-matrix, and the Boltzmann equation in phono3py, 2 runs: 143 to 153 s each on 16 vCPUs (AMD EPYC, Intel Xeon).", "the scattering's phase shifts, for any resonances, 2 runs: 60 to 76 s each on 16 vCPUs (AMD EPYC).", "a relaxation in VASP, with no result as it passed its time limit: 24,004 s on 32 vCPUs (Intel Xeon).", "PBEsol relaxation in VASP (90 atoms): 740 s on 16 vCPUs (AMD EPYC).", "PBEsol force constants in VASP, 2 runs (90 atoms): 2,706 to 3,127 s each on 16 vCPUs (AMD EPYC)."]}